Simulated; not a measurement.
{"formula": "CaFeSnF6", "space_group": "P4_2nm", "property": "dielectric response", "method": {"name": "r²SCAN+U (U = 2.5 eV on Fe) finite displacements for the vibrations and the Born charges, by forces and Berry phases, and HSE06 perturbation theory for the electronic permittivity, at 0 K, in its magnetic order", "program": "dft", "known_error": "In our tests of this method on magnetic insulators in which HSE06 gave a value, most of them with a U, the electronic permittivity was typically 5% from the measured one (12 crystals, whose mean errors reached 10%), and the static one typically 7% (15, many measured at room temperature, whose mean errors reached 21%)."}, "notes": ["The indices and the reflectance, at normal incidence, hold well below the gap and above the vibrations, and the polarisability is by Clausius and Mossotti's relation. A single permittivity is a mean over directions, and the single index and the reflectance follow from the mean electronic permittivity. The principal indices are listed lowest first, and the birefringence is their spread.", "Tensors have x along a and y in the plane of a and b, and a Born tensor is that of the atom at its site's listed position, with a row for each direction of the field. An element's sites are numbered in the structure's order.", "The listed frequencies are harmonic, at Γ and transverse, with each degenerate set given once, and a negative one is imaginary. Stability away from Γ wasn't calculated.", "The values leave out spin–orbit coupling.", "The remaining notes are on the crystal's structure and ground state.", "In our tests on five chlorides and bromides, the gap in r²SCAN with a U was up to 1.5 eV too narrow. We have tested no fluoride, whose gap may be several eV too narrow.", "r²SCAN+U can choose the wrong magnetic order, or give one to a crystal that really has none."], "caution": "Some of these results are doubtful; see the notes after them.", "values": {"static_permittivity": null, "electronic_permittivity": 2.5, "ionic_permittivity": null, "refractive_index": 1.58, "principal_refractive_indices": [1.575, 1.575, 1.596], "birefringence": 0.021, "reflectance_below_the_gap": 0.051, "electronic_polarisability_Å3_per_formula_unit": 11.3, "static_permittivity_tensor": null, "electronic_permittivity_tensor": [[2.48, 0, 0], [0, 2.48, 0], [0, 0, 2.55]], "born_charges_e": [{"site": "Ca", "mean": 2.49, "tensor": [[2.43, -0.08, 0], [-0.08, 2.43, 0], [0, 0, 2.62]]}, {"site": "Fe", "mean": 2.33, "tensor": [[2.27, -0.47, 0], [-0.47, 2.27, 0], [0, 0, 2.46]]}, {"site": "Sn", "mean": 2.96, "tensor": [[2.84, -0.51, 0], [-0.51, 2.84, 0], [0, 0, 3.19]]}, {"site": "F1", "mean": -1.33, "tensor": [[-1.47, -0.83, 0.1], [-0.83, -1.47, 0.1], [0.05, 0.05, -1.06]]}, {"site": "F2", "mean": -1.28, "tensor": [[-1.06, -0.49, 0.39], [-0.49, -1.06, 0.39], [0.32, 0.32, -1.72]]}, {"site": "F3", "mean": -1.28, "tensor": [[-1.24, -0.64, -0.13], [-0.64, -1.24, -0.13], [-0.17, -0.17, -1.36]]}], "infrared_active_frequencies_cm-1": [-46, 61, 86, 94, 120, 135, 138, 162, 176, 189, 206, 245, 245, 254, 289, 291, 305, 322, 339, 399, 442, 445], "permittivity_that_each_adds": null, "other_optical_frequencies_cm-1": [35, 80, 88, 94, 131, 160, 177, 191, 199, 255, 299, 333, 372, 447, 467], "highest_polar_longitudinal_frequency_cm-1": 512}, "structure": {"cell": {"a": 5.165, "c": 10.591}, "sites": [["Ca", "2a", 0, 0, 0], ["Fe", "2a", 0, 0, 0.3359], ["Sn", "2a", 0, 0, 0.664], ["F", "4c", 0.179, 0.179, 0.1745], ["F", "4c", 0.1874, 0.1874, 0.5014], ["F", "4c", 0.2331, 0.2331, 0.8604]], "relaxed_in": "r²SCAN+U (U = 2.5 eV on Fe)", "starting_structure": "a calculated one from the Alexandria database"}, "ground_state": {"method": "r²SCAN+U", "program": "dft", "energy_above_hull_meV_per_atom": 102, "magnetic_order": "ferromagnetic", "kind_of_order_is_decided_in_this_method": false}, "notes_on_the_results": {"notes": ["Those differ slightly, which adds to the error of any difference between the runs, and can by itself fail a check.", "Perturbation theory here doesn't take r²SCAN with spin, so the electronic permittivity is HSE06's, on the same structure. The field's k-mesh was a little too coarse. So HSE06's response is corrected by half of the change that PBEsol+U shows from that mesh to a converged one, since HSE06's electronic permittivity changed by about that share in our tests. Uncorrected, the mean electronic permittivity is 2.49.", "The static permittivity is too unsure to count as a result. A vibration at Γ is imaginary, at 46i cm⁻¹, so in r²SCAN+U the crystal would distort, unless zero-point motion or heat holds it. The ions' response holds only at a minimum. Moving the atoms along the vibration at 46i cm⁻¹ would lower the space group to Cm or Pc, or further, depending on how its components are combined. From the electrons and the real vibrations alone, the static permittivity would be 13.1 in the plane of a and b and 13.8 along c, with a mean of 13.3.", "The lowest optical vibration's kinetic energy is 70% F and 26% Sn, and the highest one's 83% F and 15% Ca.", "By site, the lowest vibration's kinetic energy is 26% Sn, 26% F3, 24% F1 and 20% F2.", "For comparison, the crystal was relaxed again and calculated wholly in PBEsol, with a U of 3.5 eV on Fe. Its volume there is 1.2% smaller. Its gap on the k-mesh is then 3.27 eV. That gives a mean electronic permittivity of 2.80 and no firm static one, with the lowest vibration at 1 cm⁻¹. That relaxation, and any run in PBEsol with phonons or Berry phases, count in this record's times, but not in its values.", "The remaining notes are on the crystal's structure and ground state.", "The magnetic order is undecided, since the lowest states are too close to rank with confidence."]}, "run_times": {"this_property": ["r²SCAN+U finite-difference Γ-point phonons with their ground state (18 atoms, 75 k-points, spin-polarised): 2.7 min on 16 vCPUs (AMD EPYC).", "r²SCAN+U single point with Berry-phase polarisation, 7 runs (18 atoms, 75 k-points, spin-polarised): 29 to 42 s each on 4 vCPUs (Intel Xeon), summing to 4.6 min.", "r²SCAN+U single point with Berry-phase polarisation, 15 runs (18 atoms, 75 k-points, spin-polarised): 11 to 51 s each on 16 vCPUs, summing to 7.3 min.", "HSE06 single point (18 atoms, 8 k-points, spin-polarised): 83 s on 16 vCPUs (Intel Xeon).", "HSE06 DFPT permittivity and Born charges with their ground state (18 atoms, 8 k-points, spin-polarised): 9.3 min on 16 vCPUs (Intel Xeon).", "PBEsol+U single point, 8 runs (18 atoms, spin-polarised): from 7 s (16 k-points, light settings) to 36 s (150 k-points) on 4 vCPUs (Intel Xeon), summing to 2.5 min.", "PBEsol+U search for the lowest filling of the orbitals, 3 runs (18 atoms, 8 k-points, spin-polarised, light settings): 6 to 41 s each on 4 vCPUs (Intel Xeon), summing to 55 s.", "PBEsol+U single point with band energies, 5 runs (18 atoms, spin-polarised): from 8 s (128 k-points, bands at 22 k-points) to 32 s (128 k-points, bands at 20 k-points) on 16 vCPUs, summing to 95 s.", "PBEsol+U single point with band energies (18 atoms, 150 k-points, bands at 14 k-points, spin-polarised): 51 s on 4 vCPUs (Intel Xeon).", "PBEsol+U DFPT permittivity and Born charges with their ground state (18 atoms, 8 k-points, spin-polarised): 2.4 min on 4 vCPUs (Intel Xeon).", "PBEsol+U DFPT permittivity and Born charges with their ground state (18 atoms, 75 k-points, further k-points of its own for the field's response, spin-polarised): 23 s on 16 vCPUs (AMD EPYC).", "PBEsol+U relaxation (18 atoms, 75 k-points, spin-polarised, 7 steps): 17 s on 16 vCPUs (AMD EPYC).", "PBEsol+U DFPT Γ-point phonons, permittivity and Born charges with their ground state (18 atoms, 75 k-points, further k-points of its own for the field's response, spin-polarised): 1.9 min on 16 vCPUs (AMD EPYC).", "Together these used 7.4 vCPU-hours."]}}